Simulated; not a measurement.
{"formula": "C4H8Cl3MoO2", "space_group": "P-1", "property": "band gap and magnetic moments under pressure", "method": {"name": "r²SCAN+rVV10, from cells of slightly less and more volume with the shape and atoms relaxed, at 0 K", "program": "dft", "known_error": "In our tests of r²SCAN on nine mostly stiff crystals without moments, the gap's dE/d ln V was on average 1.0 eV from the measured one and its dE/dP 7 meV per GPa, though a soft crystal's error per GPa can be many times that, and those tests say nothing of a magnet's slopes."}, "notes": ["Its molecules, chains or layers are only weakly bound to one another, so the modulus, and any slope per GPa, is rough.", "The remaining notes are on the crystal's structure and ground state.", "Without a U, the gap in r²SCAN+rVV10 of a compound with moments on an open d shell can be several times too narrow.", "r²SCAN+rVV10 can choose the wrong magnetic order, or give one to a crystal that really has none."], "caution": "Some of these results are doubtful; see the notes after them.", "values": {"gap_slope_with_pressure_meV_per_GPa": -31.7, "gap_slope_with_log_volume_eV": 0.42, "least_direct_gap_slope_with_log_volume_eV": 0.4, "log_moment_slope_with_log_volume": 0.08, "hydrostatic_bulk_modulus_GPa": 13.4}, "structure": {"cell": {"a": 6.801, "b": 7.782, "c": 8.532, "alpha": 69.64, "beta": 86.51, "gamma": 86.74}, "sites": [["Mo", "2i", 0.0452, 0.4181, 0.252], ["H", "2i", 0.0234, 0.2014, 0.7063], ["H", "2i", 0.1096, 0.1217, 0.9152], ["H", "2i", 0.3495, 0.1613, 0.5898], ["H", "2i", 0.3547, 0.9747, 0.7807], ["H", "2i", 0.3641, 0.7774, 0.2801], ["H", "2i", 0.4291, 0.4996, 0.6148], ["H", "2i", 0.4394, 0.4835, 0.828], ["H", "2i", 0.4897, 0.8425, 0.0808], ["C", "2i", 0.1478, 0.1943, 0.7834], ["C", "2i", 0.3398, 0.1234, 0.7259], ["C", "2i", 0.4023, 0.4126, 0.7447], ["C", "2i", 0.4926, 0.2213, 0.7847], ["O", "2i", 0.1684, 0.4718, 0.3894], ["O", "2i", 0.1879, 0.3847, 0.7679], ["Cl", "2i", 0.1664, 0.8003, 0.5801], ["Cl", "2i", 0.1761, 0.6379, 0.9959], ["Cl", "2i", 0.2595, 0.1951, 0.206]], "relaxed_in": "r²SCAN+rVV10", "starting_structure": "a measured one from the Crystallography Open Database"}, "ground_state": {"method": "r²SCAN+rVV10", "program": "dft", "energy_above_hull_meV_per_atom": 103, "band_gap_eV": 1.68, "magnetic_order": "antiferromagnetic"}, "notes_on_the_results": {"notes": ["With 2% less and more volume (steps of 0.02 in ln V), and the shape and atoms relaxed, in the same magnetic order, the pressure changes by +0.29 and −0.24 GPa, which is a bulk modulus of 13.4 GPa. Each 1% of volume changes a by 0.30%, b by 0.34% and c by 0.30%, and the angles too.", "The r²SCAN+rVV10 gap changes by −9 meV when squeezed and by +8 meV when stretched, so dE/d ln V is 0.42 eV and dE/dP is −31.7 meV per GPa.", "The least direct gap changes by −8 meV when squeezed and by +8 meV when stretched, so its dE/d ln V is 0.40 eV and its dE/dP is −30.2 meV per GPa.", "The integral of the spin density's size, which is 0.07 μB per atom, changes by −0.16% when squeezed and by +0.15% when stretched, so d ln m/d ln V is 0.08.", "A slope of under 1 eV in the volume is within the method's error, so even its sign is unsure."]}, "run_times": {"this_property": ["r²SCAN+rVV10 relaxation in a fixed cell, 11 runs (72 atoms, 60 k-points, spin-polarised): from 2.9 min (5 steps) to 7.6 min (8 steps) on 16 vCPUs (Intel Xeon), summing to 53 min.", "r²SCAN+rVV10 single point with band energies, 3 runs (72 atoms, 60 k-points, bands at 66 k-points, spin-polarised): 1.9 to 3.9 min each on 16 vCPUs (Intel Xeon), summing to 7.7 min.", "Together these used 16 vCPU-hours."]}}